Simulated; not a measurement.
{"formula": "LaSbO3", "space_group": "R3m", "property": "refractive index and optical absorption", "method": {"name": "r²SCAN by independent particles, moved to HSE06's gap, without excitons, local fields, phonons or spin–orbit coupling", "program": "dft", "known_error": "In our tests on 54 crystals with direct gaps over 1.2 eV, it missed the refractive index measured below the gap by 3% on average, while Abbe numbers were about a quarter too high, and absorption near the edge was often only half the measured."}, "notes": ["If p, d or f levels of Sb form a band edge, spin–orbit coupling mixes them, which can brighten a weak or forbidden transition, though not one that parity forbids. r²SCAN misplaces the f levels of La, so the transitions from or to them are unreliable.", "Coordinates of k are in the reciprocal axes of the conventional cell.", "The remaining notes are on the crystal's structure and ground state.", "The gap in r²SCAN is typically 20 to 30% too narrow, by our tests."], "caution": "The crystal's structure or ground state is in some doubt; see the notes after the results.", "values": {"refractive_index_at_long_wavelengths": 1.89, "electronic_permittivity": 3.58, "refractive_index_at_589_nm": 1.94, "refractive_index_at_589_nm_by_polarisation": {"across c": 1.95, "along c": 1.9}, "birefringence_at_long_wavelengths": 0.045, "birefringence_at_589_nm": 0.052, "abbe_number": 28, "onset_of_direct_absorption_at_1_per_μm_eV": 4.98, "onset_above_band_gap_eV": 0.21, "onset_of_direct_absorption_at_10_per_μm_eV": 5.12, "direct_absorption_at_589_nm_per_μm": 0, "efficiency_of_an_ideal_solar_cell_0.5_μm_thick_by_direct_absorption_percent": 0.0}, "structure": {"cell": {"a": 6.598, "c": 8.238}, "sites": [["La", "3a", 0, 0, 0], ["Sb", "3a", 0, 0, 0.3868], ["O", "9b", 0.1944, 0.8056, 0.9123]], "relaxed_in": "r²SCAN", "starting_structure": "a calculated one from the Alexandria database"}, "ground_state": {"method": "r²SCAN", "program": "dft", "energy_above_hull_meV_per_atom": 122, "magnetic_order": "none"}, "notes_on_the_results": {"notes": ["Every transition is moved up by 0.90 eV, which makes the least direct gap 4.91 eV, as in HSE06. The band gap in HSE06 is 4.77 eV, and without phonons nothing is absorbed between the two.", "The transition across r²SCAN's least direct gap, at the zone-boundary point k = (0.5, 0, 0.5), is forbidden or nearly so: its Kane energy 2|p|²/m is under 0.01 eV. The first transition at that point whose mean Kane energy is 1 eV or more lies 0.11 eV higher.", "The polarisations' onsets lie close together: their spread, from where one reaches 1 per μm to where all do, is 0.01 eV.", "Up to 12 eV, the mean ε₂, smoothed by 0.1 eV, has 5 peaks, of which the lowest in energy and the most prominent are 4.4 at 6.2 eV, 4.2 at 7.3 eV, 5.5 at 9.1 eV and 4.6 at 9.8 eV.", "The onsets share the error of HSE06's gap. In our tests on crystals other than halides to which it gave 4 to 6 eV, HSE06 missed 14 measured band gaps by 0.4 eV on average, nearly always too narrow, and 28 edges of absorption by as much, either way.", "The remaining notes are on the crystal's structure and ground state.", "Another structure of this formula, one built by analogy with a form of LaAsO₃, in space group P2_1/m, lies 41 meV per atom below the crystal."]}, "run_times": {"this_property": ["HSE06 single point with band energies (5 atoms, 54 k-points, bands at 4 k-points): 7 s on 16 vCPUs (Intel Xeon).", "r²SCAN single point with independent-particle optics (5 atoms, 175 k-points, 55 bands, k·p interpolation between the k-points): 31 s on 4 vCPUs (Intel Xeon).", "r²SCAN single point with independent-particle optics (5 atoms, 175 k-points, 1 k-point for the optics, 24 empty bands): 13 s on 4 vCPUs (Intel Xeon).", "Together these used 4.8 vCPU-minutes."]}}